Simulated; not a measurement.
{"formula": "C38H30N2O2", "space_group": "P-1", "property": "band gap", "method": {"name": "HSE06, without phonons or spin–orbit coupling, but for the values that name the coupling", "program": "dft", "known_error": ""}, "notes": ["Coordinates of k are in the reciprocal axes of the conventional cell."], "values": {"band_gap_eV": 2.91, "gap_type": "indirect, but nearly direct", "valence_top_at": "zone-boundary point k = (0, 0.5, −0.5)", "conduction_bottom_at": "zone-boundary point k = (0, 0, 0.5)", "least_direct_gap_eV": 2.94, "least_direct_gap_at": "zone-boundary point k = (0, 0.5, −0.5)", "band_gap_with_spin_orbit_eV": 2.91}, "structure": {"cell": {"a": 5.846, "b": 8.529, "c": 14.434, "alpha": 88.5, "beta": 84.79, "gamma": 70.54}, "sites": [["C", "2i", 0.0078, 0.3944, 0.173], ["C", "2i", 0.0651, 0.6864, 0.9777], ["C", "2i", 0.0493, 0.2422, 0.3708], ["C", "2i", 0.0936, 0.5138, 0.7348], ["C", "2i", 0.0593, 0.3994, 0.3444], ["C", "2i", 0.1119, 0.3313, 0.7482], ["C", "2i", 0.1595, -0.0025, 0.7841], ["C", "2i", 0.0662, 0.8786, 0.2003], ["C", "2i", 0.09, 0.7132, 0.2184], ["C", "2i", 0.1519, 0.6041, 0.8935], ["C", "2i", 0.1739, 0.1564, 0.4439], ["C", "2i", 0.1827, 0.23, 0.0026], ["C", "2i", 0.197, 0.4685, 0.3925], ["C", "2i", 0.2564, 0.3134, 0.1524], ["C", "2i", 0.3359, 0.206, 0.7318], ["C", "2i", 0.3595, 0.0404, 0.7489], ["C", "2i", 0.3106, 0.2259, 0.4927], ["C", "2i", 0.3246, 0.381, 0.466], ["C", "2i", 0.3434, 0.2311, 0.0677], ["H", "2i", 0.0613, 0.811, 0.6657], ["H", "2i", 0.1787, 0.8692, 0.8005], ["H", "2i", 0.1912, 0.6839, 0.0287], ["H", "2i", 0.1644, 0.0348, 0.463], ["H", "2i", 0.2012, 0.5922, 0.3764], ["H", "2i", 0.2495, 0.166, 0.9365], ["H", "2i", 0.2231, 0.9109, 0.1723], ["H", "2i", 0.2667, 0.6179, 0.205], ["H", "2i", 0.345, 0.5391, 0.8787], ["H", "2i", 0.3887, 0.4831, 0.652], ["H", "2i", 0.3833, 0.3138, 0.2027], ["H", "2i", 0.4059, 0.1625, 0.5509], ["H", "2i", 0.4953, 0.2377, 0.707], ["H", "2i", 0.5363, 0.9456, 0.736], ["H", "2i", 0.4628, 0.8331, 0.9468], ["O", "2i", 0.3303, 0.5265, 0.715], ["N", "2i", 0.4633, 0.4447, 0.5194]], "relaxed_in": "r²SCAN+rVV10", "starting_structure": "a measured one from the Crystallography Open Database"}, "ground_state": {"method": "r²SCAN+rVV10", "program": "dft", "energy_above_hull_meV_per_atom": 205, "band_gap_eV": 2.15, "magnetic_order": "none"}, "notes_on_the_results": {"notes": ["Spin–orbit coupling doesn't change the gap in r²SCAN on this structure, and so is taken not to change HSE06's."]}, "run_times": {"this_property": ["HSE06 single point with band energies (72 atoms, 16 k-points, bands at 5 k-points): 98 s on 32 vCPUs (Intel Xeon).", "r²SCAN single point, 2 runs (72 atoms): 7 s (16 k-points) and 18 s (80 k-points) on 16 vCPUs.", "r²SCAN single point with band energies, 2 runs (72 atoms, 16 k-points): 25 s (bands at 31 k-points) and 34 s (bands at 82 k-points) on 16 vCPUs (Intel Xeon).", "r²SCAN+SOC single point with band energies (72 atoms, 16 k-points, with a search for the band edges over many further k-points): 40 s on 16 vCPUs (Intel Xeon).", "Together these used 85 vCPU-minutes.", "Of these, the runs added for a study of the band edges with spin–orbit coupling (methods run: r²SCAN, r²SCAN+SOC) used 33 vCPU-minutes.", "A calculation may also rest on runs that weren't added for it."]}}